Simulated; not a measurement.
{"formula": "ZnAl2O4", "space_group": "Fd-3m", "property": "the gap in a hybrid whose exact exchange follows the crystal's screening at every distance", "method": {"name": "a range-separated dielectric-dependent hybrid, starting from the crystal as relaxed in r²SCAN", "program": "dft", "run_in": "DD-RSH-CAM with spin–orbit coupling", "in_general": "DD-RSH-CAM (Chen et al., 2018, Phys. Rev. Materials 2, 073803) has full exact exchange at short range, and at long range a share 1/ε∞, by r²SCAN. Elements beyond Ni bring spin–orbit coupling, except beside some lanthanides. Zero-point motion is omitted. On 37 semiconductors without O or Cu, at measured cells, its mean error was 0.16 eV, and plain HSE06's 0.22. Many oxides' gaps are 0.5 to 1 eV too wide. The DFT code gives the permittivity, the screening and the levels. Our own scripts fit the range, and find the band edges, taking levels between the k-mesh's points from a like hybrid of shorter range."}, "notes": ["The DFT code calculated the crystal as relaxed in r²SCAN, with no atom moved, and made its orbitals self-consistent in the dielectric-dependent hybrid DD-RSH-CAM. Here its share of exact exchange falls from 100% at short range to 31.0% at long range, and the rest is PBE's. The share is half way down when two electrons are 0.32 Å apart.", "The share at long range is the inverse of the electronic permittivity, which by perturbation theory in r²SCAN is 3.22."], "values": {"band_gap_by_DD-RSH-CAM_in_eV": 7.92, "excess_of_the_least_direct_gap_over_the_band_gap_by_DD-RSH-CAM_in_eV": 0, "electronic_permittivity_by_r²SCAN": 3.22, "inverse_range_of_the_screening_in_Å⁻¹": 1.49}, "structure": {"origin_choice": 2, "cell": {"a": 8.079}, "sites": [["Zn", "8a", 0.125, 0.125, 0.125], ["Al", "16d", 0.5, 0.5, 0.5], ["O", "32e", 0.2641, 0.2641, 0.2641]], "relaxed_in": "r²SCAN", "starting_structure": "a measured one from the Crystallography Open Database"}, "notes_on_the_results": {"notes": ["The inverse range, μ = 1.49 Å⁻¹, is fitted to the screening, as calculated at 536 wavevectors in the random-phase approximation on r²SCAN's bands.", "Band gap in DD-RSH-CAM, with spin–orbit coupling: 7.92 eV, direct, at Γ. Without the coupling the band gap is 7.93 eV."]}, "run_times": {"this_calculation": ["r²SCAN DFPT permittivity and Born charges with their ground state (14 atoms, 4×4×4 k-mesh, 4×4×4 k-mesh for the field's response in a reduced basis): 84 s on 4 vCPUs (Intel Xeon).", "RPA@r²SCAN dielectric matrix at one q-point with its ground state (14 atoms, 4 k-points, 1,183 empty bands, 150 eV screening cutoff): 7 s on 16 vCPUs (Intel Xeon).", "DD-RSH-CAM single point (14 atoms, 4×4×4 k-mesh): 20 s on 16 vCPUs (AMD EPYC).", "r²SCAN+SOC single point with band energies (14 atoms, 4×4×4 k-mesh, with a search for the band edges over many further k-points): 20 s on 16 vCPUs (Intel Xeon).", "DD-RSH-CAM+SOC single point (14 atoms, 4×4×4 k-mesh): 2.1 min on 16 vCPUs (AMD EPYC).", "Together these used 53 vCPU-minutes."]}}